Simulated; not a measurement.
{"material": "amorphous SiO₂/largely crystalline HfO₂ with an oxide layer of Sr", "family": "dipole layers between amorphous silica and largely crystalline hafnia", "design": {"dopant": "Sr", "codopant": null, "share": 50}, "added_cations_1e14_per_cm2": {"Sr": 7.26}, "method": "Learned potentials made this structure. NEP89 quenched the two films, and PET-MAD relaxed them, and then, with every mass set to 25 u, melted the middle of the stack at 5000 K, held it at 3200 K for 4.5 ps, cooled it to 1400 K in 9 ps and then to 100 K, and relaxed it. r²SCAN at 500 eV (PAW, Γ point, dipole correction) then relaxed it for up to 12 steps, towards 0.12 eV/Å. Atoms tagged 0 stayed where the potentials put them, and those tagged 2 moved as one body. The undoped stacks' and crystalline oxides' values were calculated beforehand in the DFT code, with the same PAW files. A threshold shift is the vacuum step of a blank, which is the same stack with a layer of HfO₂, less this stack's.", "check_against_measurements": "This method missed its check: for six elements, differences between mean shifts were 0.32 V off, where 0.25 was allowed and predicting no change gives 0.44. That supports a large change's direction, and not its size. The other quantities are unchecked. Measured with Sr alone, in other stacks: the most negative of five caps of unknown dose (Kirsch et al., Applied Physics Letters, 2008), whose shifts were 0.25 to 0.6 V in size (Sivasubramani et al., VLSI Symposium 2007).", "limits": "There is no silicon channel, gate metal or fixed charge, and the layer was put at the interface by hand. The potentials have no explicit long-range electrostatics. PET-MAD's energies favour large dipoles more than r²SCAN's do, so it probably exaggerates differences between layers. The slab's free faces can set its gap. The melt's height is fixed by an assumed volume for each oxide, which the added thickness mostly repeats.", "note": "This is one small glass. Its step scatters from glass to glass by 0.6 to 1.2 V, depending on the layer, so only the mean of many is a prediction. A state's shares are as the DFT code divides it among the atoms, and another division would give other shares.", "zero_of_the_shifts": "The blank only adds HfO₂ to HfO₂, which should shift nothing, yet its vacuum step lies 0.26 ± 0.05 V from that of the stack with no layer, for an unknown cause. So the zero of these shifts is unsure by about that much, and those from the blank were mostly more negative than the measured ones.", "threshold_shift_of_all_cells_V": {"mean": -1.185, "standard_error": 0.085, "cells": 127, "mean_from_the_stack_with_no_layer": -0.909}, "r2SCAN": {"vacuum_step_hafnia_less_silica_eV": 1.105, "slab_gap_eV": 3.106, "highest_filled_state_shares": {"O": 0.93, "Si": 0.0, "Hf": 0.03, "Sr": 0.03}, "lowest_empty_state_shares": {"O": 0.65, "Si": 0.31, "Hf": 0.0, "Sr": 0.03}, "threshold_shift_V": -2.927, "largest_force_left_eV_per_angstrom": 1.532, "dopants": {"Sr": {"effective_coordination_number": 4.56, "oxygen_bond_angstrom": 2.486, "share_of_its_oxygens_on_Si": 0.58, "share_of_its_oxygens_on_Hf": 0.42}}, "Si_O_Si_bridges": 46, "oxygens_on_one_Si": 6, "O_O_bonds": 0}, "structure_from_the_learned_potentials": {"cell_angstrom": [10.5, 10.5, 29.0], "elements": "O O Si O O O O O O Si Si Si Si O O Si O Si O O O Si Si O O Si O O Si O O O O Si O Si Si O O Si O O O O O O O O Si O O O Si O O O O Si Si Si Si O Si Si O O O O O Si O O Hf O O Hf O Hf Hf O O O Hf Hf O O Hf O Hf O Hf O O O Hf O Hf O O O O O Hf O O O O O O O O O O O O O O O O Hf O O Hf Hf O O O Hf O O Hf Hf O O O Hf O O Hf Hf O Hf Hf Hf O Sr Sr Sr Sr O O O Sr O O Sr O Sr O Sr", "tags": "1100100101001000111011101110101010011110011010010110010101100001001110102121212121212111222222121111122122221112111121111112112222112222122121221111111111111111", "positions_angstrom": [[0.315, 1.016, 12.48], [4.445, 8.422, 9.873], [0.344, 5.976, 6.159], [9.718, 9.804, 5.347], [4.242, 1.639, 9.925], [4.152, 6.838, 7.845], [7.251, 0.693, 5.231], [10.402, 5.373, 10.266], [0.529, 8.757, 7.466], [6.635, 9.676, 12.76], [0.458, 9.596, 8.838], [3.5, 6.407, 6.418], [8.472, 4.322, 12.989], [6.832, 5.11, 6.709], [0.654, 3.058, 7.89], [5.507, 4.121, 6.577], [6.979, 10.494, 9.688], [9.334, 8.784, 11.234], [7.932, 5.677, 9.072], [6.113, 8.684, 7.851], [1.933, 2.462, 10.056], [5.102, 2.996, 9.612], [8.861, 5.734, 10.411], [4.323, 5.068, 5.962], [0.359, 8.767, 11.975], [1.821, 9.205, 11.287], [9.767, 3.324, 12.721], [5.189, 3.599, 8.085], [0.622, 2.078, 9.199], [5.562, 2.706, 5.705], [4.551, 4.545, 13.417], [8.28, 10.356, 7.435], [5.994, 0.521, 12.026], [6.818, 10.139, 8.118], [4.544, 0.043, 5.315], [3.024, 1.654, 11.061], [3.942, 4.846, 11.99], [5.623, 8.468, 12.273], [9.622, 9.456, 9.783], [5.759, 1.071, 5.868], [3.595, 9.379, 7.466], [4.678, 6.311, 11.569], [6.566, 2.581, 10.15], [9.48, 6.137, 7.088], [3.262, 2.309, 12.467], [8.721, 3.647, 7.439], [3.735, 7.748, 5.456], [1.61, 8.852, 9.71], [0.486, 8.895, 5.832], [9.909, 2.325, 10.188], [8.905, 7.244, 11.066], [1.92, 6.02, 6.636], [4.563, 8.34, 8.27], [8.24, 1.431, 11.723], [1.916, 9.595, 5.387], [4.362, 4.132, 10.505], [0.292, 7.362, 5.262], [4.415, 7.868, 11.394], [6.938, 1.159, 10.839], [8.717, 0.44, 5.963], [3.476, 9.358, 5.837], [0.119, 4.393, 5.68], [10.071, 3.192, 6.674], [9.761, 1.949, 11.799], [9.642, 1.796, 5.962], [0.574, 0.648, 8.462], [2.892, 8.181, 11.975], [2.52, 0.124, 11.249], [7.212, 3.737, 13.753], [8.234, 5.179, 7.576], [8.153, 9.371, 12.144], [5.866, 0.78, 7.465], [6.661, 5.89, 22.242], [8.606, 5.705, 18.012], [4.912, 7.003, 21.951], [6.585, 6.746, 18.076], [6.66, 4.517, 23.714], [4.895, 4.228, 19.549], [1.413, 3.226, 23.342], [10.096, 8.142, 16.451], [3.163, 4.517, 23.713], [6.645, 0.1, 20.072], [8.412, 8.476, 23.338], [3.172, 1.913, 17.856], [1.414, 9.732, 21.755], [3.167, 8.398, 20.127], [8.503, 4.322, 19.601], [8.416, 0.495, 18.164], [3.161, 5.89, 22.239], [3.161, 9.767, 23.714], [10.162, 0.643, 22.238], [10.162, 4.52, 23.715], [3.162, 2.076, 23.769], [6.662, 7.326, 23.767], [1.52, 9.63, 19.631], [1.413, 4.481, 21.758], [10.195, 7.089, 18.106], [10.221, 3.143, 19.792], [3.127, 5.65, 20.167], [10.292, 1.155, 16.134], [6.638, 6.278, 16.177], [8.41, 4.481, 21.759], [8.412, 3.226, 23.342], [10.144, 5.66, 20.118], [10.162, 2.078, 23.766], [3.161, 7.326, 23.764], [4.912, 1.755, 21.951], [10.162, 7.329, 23.766], [10.219, 0.438, 20.049], [4.838, 0.532, 18.102], [3.063, 1.607, 15.874], [8.41, 9.731, 21.754], [7.886, 8.282, 18.394], [8.518, 3.012, 17.981], [6.827, 1.834, 16.178], [3.162, 0.434, 20.128], [8.411, 7.006, 21.95], [1.524, 0.522, 18.147], [6.699, 5.709, 19.966], [6.598, 1.768, 18.102], [5.061, 8.16, 18.4], [6.663, 3.14, 19.716], [10.238, 1.758, 18.14], [6.661, 0.64, 22.241], [1.922, 8.412, 17.947], [3.122, 3.19, 19.604], [10.161, 9.769, 23.708], [1.413, 8.476, 23.338], [4.911, 9.728, 21.757], [1.413, 1.758, 21.951], [8.543, 9.687, 19.648], [1.367, 4.325, 19.534], [4.913, 4.479, 21.756], [6.663, 2.076, 23.767], [6.662, 9.767, 23.713], [4.912, 8.474, 23.34], [1.416, 5.905, 18.166], [8.412, 1.757, 21.95], [3.161, 0.64, 22.242], [3.232, 7.008, 18.678], [1.411, 7.006, 21.949], [4.777, 9.746, 19.644], [10.161, 5.892, 22.242], [4.913, 3.225, 23.34], [6.654, 9.694, 14.312], [1.419, 9.77, 16.124], [5.2, 2.21, 14.385], [1.282, 2.29, 14.391], [8.322, 10.001, 16.0], [2.365, 5.11, 11.838], [4.728, 5.674, 18.141], [9.104, 5.518, 13.873], [8.059, 4.224, 16.038], [8.022, 4.892, 11.514], [4.936, 3.046, 17.816], [6.238, 6.275, 13.899], [1.324, 3.09, 17.775], [0.537, 6.277, 12.678], [10.263, 8.451, 19.574], [2.045, 4.97, 9.457]]}, "structure_after_r2SCAN": {"cell_angstrom": [10.5, 10.5, 29.0], "elements": "O O Si O O O O O O Si Si Si Si O O Si O Si O O O Si Si O O Si O O Si O O O O Si O Si Si O O Si O O O O O O O O Si O O O Si O O O O Si Si Si Si O Si Si O O O O O Si O O Hf O O Hf O Hf Hf O O O Hf Hf O O Hf O Hf O Hf O O O Hf O Hf O O O O O Hf O O O O O O O O O O O O O O O O Hf O O Hf Hf O O O Hf O O Hf Hf O O O Hf O O Hf Hf O Hf Hf Hf O Sr Sr Sr Sr O O O Sr O O Sr O Sr O Sr", "tags": "1100100101001000111011101110101010011110011010010110010101100001001110102121212121212111222222121111122122221112111121111112112222112222122121221111111111111111", "positions_angstrom": [[0.59, 0.572, 11.919], [4.402, 8.384, 9.884], [0.344, 5.976, 6.159], [9.718, 9.804, 5.347], [4.516, 1.697, 9.893], [4.152, 6.838, 7.845], [7.251, 0.693, 5.231], [10.604, 5.77, 9.628], [0.529, 8.757, 7.466], [6.651, 9.746, 12.717], [0.458, 9.596, 8.838], [3.5, 6.407, 6.418], [9.142, 4.175, 12.743], [6.832, 5.11, 6.709], [0.654, 3.058, 7.89], [5.507, 4.121, 6.577], [7.004, 10.495, 9.663], [9.36, 8.653, 11.237], [7.945, 5.626, 9.082], [6.113, 8.684, 7.851], [2.169, 2.389, 9.892], [5.306, 3.096, 9.63], [9.148, 5.789, 10.196], [4.323, 5.068, 5.962], [0.332, 8.634, 12.008], [1.734, 9.588, 11.427], [10.14, 2.858, 12.741], [5.189, 3.599, 8.085], [0.792, 2.071, 9.133], [5.562, 2.706, 5.705], [4.778, 4.5, 13.472], [8.28, 10.356, 7.435], [6.136, 0.648, 11.967], [6.818, 10.139, 8.118], [4.544, 0.043, 5.315], [3.278, 1.712, 10.958], [3.964, 4.63, 12.096], [5.554, 8.586, 12.307], [9.624, 9.327, 9.761], [5.759, 1.071, 5.868], [3.595, 9.379, 7.466], [4.51, 6.378, 11.714], [6.799, 2.652, 10.113], [9.48, 6.137, 7.088], [3.481, 2.695, 12.201], [8.721, 3.647, 7.439], [3.735, 7.748, 5.456], [1.657, 9.204, 9.825], [0.486, 8.895, 5.832], [10.155, 2.392, 10.18], [8.828, 7.15, 11.029], [1.92, 6.02, 6.636], [4.563, 8.34, 8.27], [8.49, 1.237, 11.548], [1.916, 9.595, 5.387], [4.594, 4.251, 10.528], [0.292, 7.362, 5.262], [4.303, 7.943, 11.47], [7.092, 1.185, 10.763], [8.717, 0.44, 5.963], [3.476, 9.358, 5.837], [0.119, 4.393, 5.68], [10.071, 3.192, 6.674], [10.018, 1.712, 11.625], [9.642, 1.796, 5.962], [0.574, 0.648, 8.462], [2.818, 8.409, 12.081], [2.946, 0.229, 11.424], [7.712, 3.856, 13.396], [8.234, 5.179, 7.576], [8.131, 9.26, 12.105], [5.866, 0.78, 7.465], [7.59, 6.056, 21.58], [9.488, 5.791, 17.378], [5.841, 7.169, 21.289], [7.496, 6.9, 17.419], [7.589, 4.683, 23.052], [5.816, 4.389, 18.917], [2.343, 3.392, 22.68], [11.209, 7.918, 15.622], [4.092, 4.683, 23.051], [7.582, 0.269, 19.375], [9.341, 8.642, 22.676], [4.088, 1.928, 17.499], [2.344, 9.898, 21.093], [4.09, 8.547, 19.479], [9.417, 4.465, 18.999], [9.361, 0.566, 17.49], [4.09, 6.056, 21.577], [4.09, 9.933, 23.052], [11.091, 0.809, 21.576], [11.091, 4.686, 23.053], [4.091, 2.242, 23.106], [7.591, 7.492, 23.105], [2.428, 9.719, 18.979], [2.342, 4.647, 21.096], [11.092, 7.145, 17.431], [11.156, 3.294, 19.204], [4.053, 5.81, 19.497], [11.16, 1.346, 15.541], [7.482, 6.453, 15.524], [9.339, 4.647, 21.097], [9.341, 3.392, 22.679], [11.081, 5.83, 19.432], [11.091, 2.244, 23.104], [4.09, 7.492, 23.102], [5.841, 1.921, 21.289], [11.091, 7.495, 23.104], [11.116, 0.574, 19.409], [5.776, 0.601, 17.464], [3.847, 1.617, 15.469], [9.339, 9.897, 21.092], [8.861, 8.366, 17.746], [9.404, 3.093, 17.468], [7.79, 1.92, 15.683], [4.1, 0.622, 19.4], [9.34, 7.172, 21.288], [2.362, 0.634, 17.548], [7.599, 5.848, 19.305], [7.533, 1.836, 17.64], [6.002, 8.283, 17.783], [7.567, 3.274, 19.156], [11.118, 1.88, 17.598], [7.591, 0.806, 21.579], [2.903, 8.572, 17.261], [4.024, 3.338, 19.032], [11.09, 9.935, 23.045], [2.342, 8.642, 22.676], [5.841, 9.894, 21.095], [2.342, 1.924, 21.289], [9.49, 9.785, 18.99], [2.285, 4.486, 18.89], [5.842, 4.645, 21.094], [7.592, 2.242, 23.105], [7.592, 9.933, 23.051], [5.842, 8.64, 22.678], [2.356, 6.028, 17.483], [9.341, 1.923, 21.288], [4.091, 0.806, 21.58], [4.162, 7.156, 18.003], [2.341, 7.172, 21.287], [5.704, 9.848, 19.008], [11.09, 6.058, 21.58], [5.842, 3.391, 22.678], [6.852, 9.996, 14.242], [2.399, 10.044, 15.459], [5.865, 2.215, 14.28], [2.083, 2.99, 14.497], [9.056, 10.42, 15.187], [2.392, 5.056, 12.073], [5.638, 5.792, 17.462], [9.988, 5.21, 13.635], [8.69, 4.302, 15.581], [8.799, 4.656, 11.252], [5.851, 3.105, 17.255], [6.574, 6.148, 13.366], [2.223, 3.217, 17.147], [1.165, 6.774, 13.493], [11.21, 8.596, 18.835], [2.243, 5.129, 9.621]]}, "run_times": ["melt and quench of 2 cells with the learned potential PET-MAD, 64 runs (160 atoms): 2,060 to 5,392 s each on 4 vCPUs (AMD EPYC, Intel Xeon).", "r²SCAN relaxation, 127 runs (160 atoms): 83 to 706 s each on 16 vCPUs (AMD EPYC, Intel Xeon).", "HSE06 single point, 4 runs (160 atoms): 406 to 810 s each on 16 vCPUs (AMD EPYC, Intel Xeon)."]}